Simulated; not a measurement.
{"formula": "Mg6IrAu5", "space_group": "Cmmm", "property": "optical response and colour of a metal", "method": {"name": "r²SCAN", "program": "dft", "known_error": "In our tests on 21 metals, its reflectance near 633 nm missed the measured one by 4 percentage points in the median, but by 19 to 28 in copper, TiN and AuAl₂, and in an earlier test by 38 in VN."}, "notes": ["The spectrum is that of independent particles, without local fields or spin–orbit coupling. The free electrons' damping isn't calculated, but taken as 0.1 eV. The transitions between bands are smeared by 0.1 eV, and their lifetimes, which would smooth peaks and dips, are left out.", "A reflectance is a flat surface's at normal incidence, and the colour is that of its mirror reflection in daylight. They and ε are means over polarisations. The film is free-standing and has that mean ε, and the sunlight is AM1.5G. The sphere is far smaller than the wavelength, and a value for a range is a mean over photon energy.", "r²SCAN puts the filled d bands of Au too high, so any transitions from them begin too low, in a true metal by some tenths of an eV.", "The lowest plasmon is taken as the first energy at which ε₁ rises through zero with an ε₂ under 2, or under 5 if that zero is sharp. The strongest peak of energy loss can lie far higher. Over 8 eV ε₁ often grazes zero, so the plasmon can be many eV wide, and another zero could have counted. Its energy hasn't been tested against measurement."], "structure": {"cell": {"a": 4.65, "b": 14.008, "c": 6.25}, "sites": [["Mg", "4k", 0, 0, 0.2432], ["Mg", "8n", 0, 0.3379, 0.2441], ["Ir", "2b", 0.5, 0, 0], ["Au", "2c", 0.5, 0, 0.5], ["Au", "4i", 0, 0.1652, 0], ["Au", "4j", 0, 0.171, 0.5]], "relaxed_in": "r²SCAN", "starting_structure": "a calculated one from the Alexandria database"}, "values": {"unscreened_plasma_energy_of_free_electrons_eV": 6.78, "least_unscreened_plasma_energy_over_polarisations_eV": 6.31, "polarisation_of_plasmon_and_onset": "along a", "lowest_plasmon_eV": 14.8, "interband_onset_eV": null, "reflectance_percent": {"450 nm": 74, "550 nm": 76, "633 nm": 78, "650 nm": 78}, "permittivity_at_633_nm": {"ε1": -20, "ε2": 16}, "interband_ε2": {"0.5 eV": 94, "0.75 eV": 54, "1 eV": 36, "1.25 eV": 28, "1.5 eV": 29, "2 eV": 15, "3 eV": 6.5, "5 eV": 2.9}, "plasmonic_quality_−ε1/ε2_at_633_nm": 1.2, "colour_CIELAB": {"L*": 90, "a*": 0, "b*": 2, "C*": 2}, "sunlight_absorbed_by_an_opaque_piece_percent": 21, "daylight_through_a_10_nm_film_percent": 24, "width_of_hyperbolic_range_eV": 0.0, "absorption_of_a_small_sphere_in_water_um2_per_um3": {"400 to 700 nm": 13, "700 to 1350 nm": 2.7}, "mean_interband_ε2_from_800_to_2500_nm": 43}, "ground_state": {"method": "r²SCAN", "program": "dft", "energy_above_hull_meV_per_atom": 20, "magnetic_order": "none"}, "notes_on_the_results": {"notes": ["The free electrons' plasma energy is 6.78 eV (7.1 along a, 6.9 along b and 6.3 along c). The plasmon is given for light polarised along a, where the crystal conducts best. That polarisation's ε₁ first rises through zero at 7.37 eV, but with an ε₂ of 2.8 that is too damped to count as a plasmon. With such a loss a zero counts only if its width is under a fifth of its energy, and this one's width is more than that energy. The lowest zero that is sharp, or has little loss, is the plasmon at 14.80 eV.", "Up to 8 eV, the mean ε₂ of the transitions between bands has a local peak of 3.5 at 6.2 eV. For light polarised along a, the ε₂ of the transitions between bands is already over 1 at 0.3 eV, the lowest energy that is looked at, so no onset is given. A clear window, in which it stays under 1 just above the plasmon, is looked for only where the plasmon lies under 5 eV.", "At 633 nm, depending on the polarisation, it reflects 79% along a, 81% along b and 73% along c, a contrast of 7 points by the unrounded values.", "Between 0.5 and 5 eV, a small sphere of it in water absorbs with its most prominent peak at 4.26 eV, where its cross-section for each volume is 157 μm² per μm³ and ε is −3.0 + 2.8i for the polarisation that absorbs most. The sphere's plasmon needs ε₁ near −3.5 and a small ε₂.", "From 7.38 eV to 7.96 eV, ε₁ is negative for one polarisation and positive for another, and that is the widest of several such stretches. But to count as hyperbolic it has to be larger in size than ε₂ in both, and no such range is 0.05 eV wide. Within that stretch it comes nearest at 7.76 eV, where ε is 0.10 + 2.7i along a, 0.11 + 2.6i along b and −0.18 + 2.5i along c."]}, "run_times": {"this_property": ["r²SCAN single point with independent-particle optics (12 atoms, 320 k-points, 80-point k-mesh for the optics, 155 bands, k·p interpolation between the k-points): 95 s on 4 vCPUs (AMD EPYC)."]}}